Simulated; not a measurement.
{"formula": "SrCaBiI", "space_group": "R-3m", "property": "refractive index and optical absorption", "method": {"name": "r²SCAN with spin–orbit coupling, by independent particles, with the shift that would give HSE06's gap without the coupling, and without excitons, local fields or phonons", "program": "dft", "known_error": "In our tests it missed 15 measured gaps of compounds of Tl, Pb or Bi by 0.4 eV on average, mostly too low, and eight refractive indices were 4% too high."}, "notes": ["Each transition is smeared by 0.1 eV, which limits how well an onset is placed.", "Local fields would lower the index and the absorption most for light polarised perpendicular to its layers. In our tests on four layered semiconductors, that index less the one within the layers was 0.2 to 0.6 too high, so a large birefringence may be half the real one, and a small one many times too small or of the wrong sign.", "The remaining notes are on the crystal's structure and ground state.", "Without spin–orbit coupling, the gap in r²SCAN+rVV10 of a compound of Pb, Bi or Po can be far wider than the real one, as it is in PbTe and Bi₂Te₃.", "With spin–orbit coupling a gap in r²SCAN+rVV10 is usually too narrow, so it needn't be nearer the real one than the gap without."], "values": {"refractive_index_at_long_wavelengths": 2.46, "electronic_permittivity": 6.03, "refractive_index_at_589_nm": 2.95, "refractive_index_at_589_nm_by_polarisation": {"across c": 3.02, "along c": 2.8}, "birefringence_at_long_wavelengths": 0.055, "birefringence_at_589_nm": 0.221, "abbe_number": null, "onset_of_direct_absorption_at_1_per_μm_eV": 2.19, "onset_above_band_gap_eV": 0.19, "onset_of_direct_absorption_at_10_per_μm_eV": 2.43, "direct_absorption_at_589_nm_per_μm": 0, "efficiency_of_an_ideal_solar_cell_0.5_μm_thick_by_direct_absorption_percent": 16.6}, "structure": {"cell": {"a": 5.126, "c": 42.659}, "sites": [["Sr", "6c", 0, 0, 0.0965], ["Ca", "6c", 0, 0, 0.306], ["Bi", "6c", 0, 0, 0.3837], ["I", "6c", 0, 0, 0.2013]], "relaxed_in": "r²SCAN+rVV10", "starting_structure": "a calculated one from the Alexandria database"}, "ground_state": {"method": "r²SCAN+rVV10", "program": "dft", "energy_above_hull_meV_per_atom": 48, "magnetic_order": "none"}, "notes_on_the_results": {"notes": ["Every transition is moved up by 0.17 eV, which without the coupling would make the least direct gap 2.54 eV, as in HSE06. The coupling narrows r²SCAN's least direct gap by 0.36 eV, to 2.02 eV, which the shift makes 2.18 eV. It narrows r²SCAN's band gap by 0.45 eV, and the same change turns the 2.46 eV in HSE06 into 2.00 eV.", "Some polarisation reaches 1 per μm at 2.18 eV, and at 2.28 eV all of them do, a spread of 0.10 eV. By axis, it is first reached at 2.18 eV across c and 2.28 eV along c.", "Up to 9 eV, the mean ε₂, smoothed by 0.1 eV, has peaks of 8.7 at 3.1 eV and 7.9 at 4.0 eV.", "The mean index rises by 0.4009 from 656 to 486 nm, for an Abbe number of 4.9, which doesn't count, since the crystal absorbs at or near those wavelengths.", "Sunlight (AM1.5G) offers 14.5 mA/cm² above the band gap of 2.00 eV, of which a film 500 nm thick on a mirror, with no reflection at its front, absorbs 10.6 by direct transitions. With only the radiative loss of a perfect absorber with that gap, a film's efficiency would be 16.6%.", "Without the coupling, by the same functional and shift, absorption would reach 1 per μm at 2.54 eV, which is 0.08 eV above its band gap of 2.46 eV; the spread between polarisations would be 0.11 eV; the index at 589 nm would be 2.77; a film's efficiency would be 11.2%."]}, "run_times": {"this_property": ["r²SCAN single point, 2 runs (8 atoms): 12 s (49 k-points) and 15 s (128 k-points) on 4 vCPUs (Intel Xeon).", "r²SCAN single point with band energies, 2 runs (8 atoms, 49 k-points): 20 s (bands at 39 k-points) and 20 s (bands at 35 k-points) on 4 vCPUs (Intel Xeon).", "HSE06 single point with band energies (8 atoms, 49 k-points, bands at 4 k-points): 46 s on 16 vCPUs (Intel Xeon).", "r²SCAN+SOC single point with band energies (8 atoms, 49 k-points, with a search for the band edges over many further k-points): 19 s on 16 vCPUs (Intel Xeon).", "r²SCAN+SOC single point with independent-particle optics (8 atoms, 50 k-points, 3,200-point k-mesh for the optics, 254 bands): 8.7 min on 16 vCPUs (Intel Xeon).", "r²SCAN single point with independent-particle optics (8 atoms, 50 k-points, 3,200-point k-mesh for the optics, 127 bands): 57 s on 16 vCPUs (Intel Xeon).", "r²SCAN single point with independent-particle optics (8 atoms, 64 k-points, 127 bands, k·p interpolation between the k-points): 59 s on 4 vCPUs (Intel Xeon).", "Together these used 3.0 vCPU-hours."]}}